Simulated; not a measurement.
{"formula": "Rb2Te2", "space_group": "P-62m", "property": "band gap", "method": {"name": "HSE06, without phonons or spin–orbit coupling, but for the values that name the coupling", "program": "dft", "known_error": "In our tests on 150 semiconductors to which it gave 1 to 4 eV, HSE06 missed the measured gap by 0.3 eV on average, and was up to about 1 eV too narrow in ionic ones."}, "notes": ["The change that spin–orbit coupling makes to the gap is from HSE06 made self-consistent with it.", "In our tests on 16 gaps under 4 eV, HSE06 with the coupling was 0.2 eV narrower than measured on average, and it can be 1 eV narrower in an ionic crystal.", "The remaining notes are on the crystal's structure and ground state.", "A real form can lie above another if it is made at high pressure or temperature. DFT can also misrank two forms, as r²SCAN puts rutile above anatase, and hcp Co above bcc."], "caution": "The crystal's structure or ground state is in some doubt; see the notes after the results.", "structure": {"cell": {"a": 9.911, "c": 6.579}, "sites": [["Rb", "3f", 0.3192, 0, 0], ["Rb", "3g", 0.6531, 0, 0.5], ["Te", "2e", 0, 0, 0.2876], ["Te", "4h", "1/3", "2/3", 0.2135]], "relaxed_in": "r²SCAN+rVV10", "starting_structure": "a calculated one from the Materials Project"}, "values": {"band_gap_eV": 1.2, "gap_type": "indirect", "valence_top_at": "Γ", "conduction_bottom_at": "A", "least_direct_gap_eV": 1.75, "least_direct_gap_at": "A", "band_gap_with_spin_orbit_eV": 0.95, "least_direct_gap_with_spin_orbit_eV": 1.55}, "ground_state": {"method": "r²SCAN+rVV10", "program": "dft", "energy_above_hull_meV_per_atom": 31, "band_gap_eV": 0.7, "band_gap_with_spin_orbit_eV": 0.47, "magnetic_order": "none"}, "notes_on_the_results": {"notes": ["The remaining notes are on the crystal's structure and ground state.", "The crystal lies 31 meV per atom above another structure of this formula, one from the Materials Project in space group Pbam."]}, "run_times": {"this_property": ["HSE06 single point with band energies (12 atoms, 36 k-points, bands at 2 k-points): 33 s on 32 vCPUs (AMD EPYC).", "HSE06 single point with band energies (12 atoms, 12 k-points, bands at 1 k-point): 19 s on 16 vCPUs (AMD EPYC).", "HSE06+SOC single point with band energies (12 atoms, 12 k-points, bands at 1 k-point): 1.8 min on 32 vCPUs (AMD EPYC).", "Together these used 80 vCPU-minutes."]}}